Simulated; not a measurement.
{"formula": "MoMnAs", "space_group": "F-43m", "property": "band gap", "method": {"name": "HSE06, without phonons or spin–orbit coupling", "program": "dft", "known_error": "In our tests HSE06 closed several narrow gaps, of up to 0.3 eV, and an optical one of 0.75 eV. A zero can also be false where the real crystal has a lower symmetry."}, "values": {"band_gap_eV": 0.0}, "structure": {"cell": {"a": 5.608}, "sites": [["Mo", "4a", 0, 0, 0], ["Mn", "4c", 0.25, 0.25, 0.25], ["As", "4b", 0.5, 0.5, 0.5]], "relaxed_in": "r²SCAN", "starting_structure": "a calculated one from the Open Quantum Materials Database"}, "ground_state": {"method": "r²SCAN", "program": "dft", "energy_above_hull_meV_per_atom": 221, "band_gap_eV": 0.0, "magnetic_order": "none"}, "notes_on_the_results": {"notes": ["The bands touch, cross or nearly do, so any gap is under 0.05 eV.", "The band edges aren't followed once the gap has closed, so how far the bands overlap or have crossed is unknown."]}, "run_times": {"this_property": ["HSE06 single point with band energies (3 atoms, 7×7×7 k-mesh, bands at 2 k-points): 7 s on 16 vCPUs (AMD EPYC)."]}}